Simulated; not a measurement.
{"formula": "Sr2Cu3O4Br2", "space_group": "I4/mmm", "property": "band gap and magnetic moments under pressure", "method": {"name": "r²SCAN, from cells of slightly less and more volume with the shape and atoms relaxed, at 0 K", "program": "dft", "known_error": "In our tests of r²SCAN on nine mostly stiff crystals without moments, the gap's dE/d ln V was on average 1.0 eV from the measured one and its dE/dP 7 meV per GPa, though a soft crystal's error per GPa can be many times that, and those tests say nothing of a magnet's slopes."}, "notes": ["The remaining notes are on the crystal's structure and ground state.", "r²SCAN can choose the wrong magnetic order, or give one to a crystal that really has none."], "caution": "Some of these results are doubtful; see the notes after them.", "values": {"gap_slope_with_pressure_meV_per_GPa": 25.9, "gap_slope_with_log_volume_eV": -1.16, "least_direct_gap_slope_with_log_volume_eV": -0.69, "log_moment_slope_with_log_volume": 0.01, "hydrostatic_bulk_modulus_GPa": 44.7}, "structure": {"cell": {"a": 5.47, "c": 13.479}, "sites": [["Sr", "4e", 0, 0, 0.3705], ["Cu", "2a", 0, 0, 0], ["Cu", "4c", 0, 0.5, 0], ["O", "8h", 0.251, 0.251, 0], ["Br", "4d", 0, 0.5, 0.25]], "relaxed_in": "r²SCAN", "starting_structure": "a measured one from the Crystallography Open Database"}, "ground_state": {"method": "r²SCAN", "program": "dft", "energy_above_hull_meV_per_atom": 10, "band_gap_eV": 0.12, "magnetic_order": "ferrimagnetic", "kind_of_order_is_decided_in_this_method": false}, "notes_on_the_results": {"notes": ["With 1% less and more volume (steps of 0.01 in ln V), and the shape and atoms relaxed, in the same magnetic order, the pressure changes by +0.45 and −0.44 GPa, which is a bulk modulus of 44.7 GPa. Each 1% of volume changes a by 0.08% and c by 0.84%.", "The r²SCAN gap changes by +12 meV when squeezed and by −11 meV when stretched, so dE/d ln V is −1.16 eV and dE/dP is 25.9 meV per GPa.", "The least direct gap changes by +7 meV when squeezed and by −7 meV when stretched, so its dE/d ln V is −0.69 eV and its dE/dP is 15.4 meV per GPa.", "The integral of the spin density's size, which is 0.22 μB per atom, changes by −0.01% when squeezed and by 0.00% when stretched, so d ln m/d ln V is 0.01. The net moment doesn't change.", "A slope of under 1 eV in the volume is within the method's error, so even its sign is unsure.", "The remaining notes are on the crystal's structure and ground state.", "The magnetic order is undecided, since the lowest states are too close to rank with confidence.", "Without a U, the gap in r²SCAN of a compound with moments on an open d shell can be several times too narrow."]}, "run_times": {"this_property": ["r²SCAN relaxation in a fixed cell, 6 runs (11 atoms, 200 k-points, spin-polarised): from 11 s (1 step) to 19 s (3 steps) on 16 vCPUs (AMD EPYC), summing to 92 s.", "r²SCAN single point with band energies, 3 runs (11 atoms, 200 k-points, bands at 112 k-points, spin-polarised): 17 to 18 s each on 16 vCPUs (AMD EPYC), summing to 53 s.", "Together these used 39 vCPU-minutes."]}}